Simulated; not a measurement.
{"series": "a molecule that takes the H off one passivated site (at H183, a dangling bond on Si, backed by three C) in a stack of nitrided SiO₂ on the polar faces of 4H-SiC, by the molecule", "what_changes": "the molecule", "about": "These values are gathered from the members' own records, and the series may have further members that aren't given here. A pair of members is compared in the methods that have both. The methods disagree on it if two put it in opposite orders, each by more than any stated margin, and it's otherwise too close to tell if one is within that margin. Signs are counted likewise. A percentage is null where the mean size is within the margin. Agreement between methods doesn't show that they're right.", "quantities": [{"quantity": "the barrier from the start, in eV", "methods_and_checks": [{"for": ["HCl", "HF"], "about": "Plane-wave PAW DFT, with waves that fade out about a cutoff of 510 eV and end at 561, the one k-point (¼, ¼, ¼) and 0.01 eV of Gaussian smearing. A learned potential proposed each route, and r²SCAN and HSE06 each relaxed its ends and its elastic band, unless a member's note says otherwise. The other hybrids are single points on HSE06's path, and the other functionals on r²SCAN's. Each member has its own lowest route, so the partner atoms can differ, as well as what the series changes. A route has a start and an end. Each is this route's own local minimum, with the reactants or the products side by side, and their lowest form can lie well under it. A site alone was relaxed once from the clean stack's structure, with no search for lower forms. Against 10 measured activation energies of H₂'s reaction with dangling bonds and of the H's loss, with zero-point terms, HSE06 was 0.35 eV off on average (16% of their size). That missed our marks, but beat predicting no change between like cases. The others' mean misses were: HISS 0.36 eV (17%), r²SCAN 0.39 eV (18%). At the Si and Ge of a channel, its barriers counted from H₂ in the gas were on average 0.33 eV too low (21%), and its energies to free an H atom 0.48 eV too high (18%). Some of the measured barriers count from H₂ dissolved in the oxide, which could move that first error by 0.1 eV (6%) either way. Those are all in Si, SiGe, SiC or SiO₂, and no other material's, passivant's or step's energy was checked."}, {"for": ["H₂", "H₂O", "NH₃"], "about": "Plane-wave PAW DFT, with waves that fade out about a cutoff of 510 eV and end at 561, the one k-point (¼, ¼, ¼) and 0.01 eV of Gaussian smearing. A learned potential proposed each route, and r²SCAN and HSE06 each relaxed its ends and its elastic band, unless a member's note says otherwise. The other hybrids are single points on HSE06's path, and the other functionals on r²SCAN's. Each member has its own lowest route, so the partner atoms can differ, as well as what the series changes. A route has a start and an end. Each is this route's own local minimum, with the reactants or the products side by side, and their lowest form can lie well under it. Against 10 measured activation energies of H₂'s reaction with dangling bonds and of the H's loss, with zero-point terms, HSE06 was 0.35 eV off on average (16% of their size). That missed our marks, but beat predicting no change between like cases. The others' mean misses were: HISS 0.36 eV (17%), r²SCAN 0.39 eV (18%). At the Si and Ge of a channel, its barriers counted from H₂ in the gas were on average 0.33 eV too low (21%), and its energies to free an H atom 0.48 eV too high (18%). Some of the measured barriers count from H₂ dissolved in the oxide, which could move that first error by 0.1 eV (6%) either way. Those are all in Si, SiGe, SiC or SiO₂, and no other material's, passivant's or step's energy was checked."}], "members": [{"member": "HCl", "note": "In r²SCAN another route's end, with the products placed otherwise, lies 1.14 eV under this one's, so the barrier from there is that much higher.", "HSE06": 1.17, "HISS": 1.38, "r²SCAN": 1.09, "r²SCAN+rVV10": 1.08, "RPBE": 0.97}, {"member": "HF", "note": "In r²SCAN another route's end, with the products placed otherwise, lies 0.34 eV under this one's, so the barrier from there is that much higher.", "HSE06": 1.76, "HISS": 1.88, "r²SCAN": 1.67, "r²SCAN+rVV10": 1.66, "RPBE": 1.64}, {"member": "H₂", "HSE06": 2.42, "HISS": 2.61, "r²SCAN": 2.43, "r²SCAN+rVV10": 2.43, "RPBE": 2.31}, {"member": "H₂O", "HSE06": 1.3, "HISS": 1.44, "r²SCAN": 1.38, "r²SCAN+rVV10": 1.37, "RPBE": 1.3}, {"member": "NH₃", "note": "In HSE06 and r²SCAN the program warned that an end may lie above its minimum, which would make the barrier from it too low. In HSE06 the path dips at least 0.07 eV under its start on that side of the top, so the barrier from that dip is higher.", "HSE06": 0.55, "HISS": 0.72, "r²SCAN": 0.55, "r²SCAN+rVV10": 0.54, "RPBE": 0.51}], "agreement": {"margin": 0.05, "all methods": {"on_each_member's_sign": {"agree": 5, "disagree": 0}, "on_each_pair's_order": {"agree": 10, "disagree": 0}}, "HISS against HSE06": {"on_each_member's_sign": {"agree": 5, "disagree": 0}, "on_each_pair's_order": {"agree": 10, "disagree": 0}, "mean_difference": 0.166, "mean_absolute_difference_as_percent_of_the_mean_size": 11.5, "mean_absolute_difference_in_changes_between_members_as_percent_of_their_mean_size": 5.3}, "r²SCAN against HSE06": {"on_each_member's_sign": {"agree": 5, "disagree": 0}, "on_each_pair's_order": {"agree": 10, "disagree": 0}, "mean_difference": -0.016, "mean_absolute_difference_as_percent_of_the_mean_size": 3.6, "mean_absolute_difference_in_changes_between_members_as_percent_of_their_mean_size": 9.9}, "r²SCAN+rVV10 against HSE06": {"on_each_member's_sign": {"agree": 5, "disagree": 0}, "on_each_pair's_order": {"agree": 10, "disagree": 0}, "mean_difference": -0.024, "mean_absolute_difference_as_percent_of_the_mean_size": 3.9, "mean_absolute_difference_in_changes_between_members_as_percent_of_their_mean_size": 10.2}, "RPBE against HSE06": {"on_each_member's_sign": {"agree": 5, "disagree": 0}, "on_each_pair's_order": {"agree": 10, "disagree": 0}, "mean_difference": -0.094, "mean_absolute_difference_as_percent_of_the_mean_size": 6.5, "mean_absolute_difference_in_changes_between_members_as_percent_of_their_mean_size": 11.1}}}, {"quantity": "the reverse barrier, in eV", "methods_and_checks": [{"for": ["HCl", "HF"], "about": "Plane-wave PAW DFT, with waves that fade out about a cutoff of 510 eV and end at 561, the one k-point (¼, ¼, ¼) and 0.01 eV of Gaussian smearing. A learned potential proposed each route, and r²SCAN and HSE06 each relaxed its ends and its elastic band, unless a member's note says otherwise. The other hybrids are single points on HSE06's path, and the other functionals on r²SCAN's. Each member has its own lowest route, so the partner atoms can differ, as well as what the series changes. A route has a start and an end. Each is this route's own local minimum, with the reactants or the products side by side, and their lowest form can lie well under it. A site alone was relaxed once from the clean stack's structure, with no search for lower forms. Against 10 measured activation energies of H₂'s reaction with dangling bonds and of the H's loss, with zero-point terms, HSE06 was 0.35 eV off on average (16% of their size). That missed our marks, but beat predicting no change between like cases. The others' mean misses were: HISS 0.36 eV (17%), r²SCAN 0.39 eV (18%). At the Si and Ge of a channel, its barriers counted from H₂ in the gas were on average 0.33 eV too low (21%), and its energies to free an H atom 0.48 eV too high (18%). Some of the measured barriers count from H₂ dissolved in the oxide, which could move that first error by 0.1 eV (6%) either way. Those are all in Si, SiGe, SiC or SiO₂, and no other material's, passivant's or step's energy was checked."}, {"for": ["H₂", "H₂O", "NH₃"], "about": "Plane-wave PAW DFT, with waves that fade out about a cutoff of 510 eV and end at 561, the one k-point (¼, ¼, ¼) and 0.01 eV of Gaussian smearing. A learned potential proposed each route, and r²SCAN and HSE06 each relaxed its ends and its elastic band, unless a member's note says otherwise. The other hybrids are single points on HSE06's path, and the other functionals on r²SCAN's. Each member has its own lowest route, so the partner atoms can differ, as well as what the series changes. A route has a start and an end. Each is this route's own local minimum, with the reactants or the products side by side, and their lowest form can lie well under it. Against 10 measured activation energies of H₂'s reaction with dangling bonds and of the H's loss, with zero-point terms, HSE06 was 0.35 eV off on average (16% of their size). That missed our marks, but beat predicting no change between like cases. The others' mean misses were: HISS 0.36 eV (17%), r²SCAN 0.39 eV (18%). At the Si and Ge of a channel, its barriers counted from H₂ in the gas were on average 0.33 eV too low (21%), and its energies to free an H atom 0.48 eV too high (18%). Some of the measured barriers count from H₂ dissolved in the oxide, which could move that first error by 0.1 eV (6%) either way. Those are all in Si, SiGe, SiC or SiO₂, and no other material's, passivant's or step's energy was checked."}], "members": [{"member": "HCl", "note": "In r²SCAN another route's end, with the products placed otherwise, lies 1.14 eV under this one's, so the barrier from there is that much higher.", "HSE06": 1.26, "HISS": 1.42, "r²SCAN": 1.18, "r²SCAN+rVV10": 1.18, "RPBE": 1.09}, {"member": "HF", "note": "In r²SCAN another route's end, with the products placed otherwise, lies 0.34 eV under this one's, so the barrier from there is that much higher.", "HSE06": 2.61, "HISS": 2.77, "r²SCAN": 2.62, "r²SCAN+rVV10": 2.61, "RPBE": 2.54}, {"member": "H₂", "HSE06": 2.42, "HISS": 2.61, "r²SCAN": 2.43, "r²SCAN+rVV10": 2.43, "RPBE": 2.31}, {"member": "H₂O", "HSE06": 2.52, "HISS": 2.66, "r²SCAN": 2.64, "r²SCAN+rVV10": 2.62, "RPBE": 2.68}, {"member": "NH₃", "note": "In HSE06 and r²SCAN the program warned that an end may lie above its minimum, which would make the barrier from it too low. In HSE06 the path dips at least 0.07 eV under its start on that side of the top, so the barrier from that dip is higher.", "HSE06": 0.21, "HISS": 0.32, "r²SCAN": 0.2, "r²SCAN+rVV10": 0.19, "RPBE": 0.17}], "agreement": {"margin": 0.05, "all methods": {"on_each_member's_sign": {"agree": 5, "disagree": 0}, "on_each_pair's_order": {"agree": 8, "disagree": 1, "too_close_to_tell": 1}}, "HISS against HSE06": {"on_each_member's_sign": {"agree": 5, "disagree": 0}, "on_each_pair's_order": {"agree": 9, "disagree": 0, "too_close_to_tell": 1}, "mean_difference": 0.152, "mean_absolute_difference_as_percent_of_the_mean_size": 8.4, "mean_absolute_difference_in_changes_between_members_as_percent_of_their_mean_size": 3.0}, "r²SCAN against HSE06": {"on_each_member's_sign": {"agree": 5, "disagree": 0}, "on_each_pair's_order": {"agree": 9, "disagree": 0, "too_close_to_tell": 1}, "mean_difference": 0.01, "mean_absolute_difference_as_percent_of_the_mean_size": 2.5, "mean_absolute_difference_in_changes_between_members_as_percent_of_their_mean_size": 6.9}, "r²SCAN+rVV10 against HSE06": {"on_each_member's_sign": {"agree": 5, "disagree": 0}, "on_each_pair's_order": {"agree": 9, "disagree": 0, "too_close_to_tell": 1}, "mean_difference": 0.002, "mean_absolute_difference_as_percent_of_the_mean_size": 2.3, "mean_absolute_difference_in_changes_between_members_as_percent_of_their_mean_size": 6.4}, "RPBE against HSE06": {"on_each_member's_sign": {"agree": 5, "disagree": 0}, "on_each_pair's_order": {"agree": 9, "disagree": 1}, "mean_difference": -0.046, "mean_absolute_difference_as_percent_of_the_mean_size": 6.1, "mean_absolute_difference_in_changes_between_members_as_percent_of_their_mean_size": 12.0}}}, {"quantity": "the reaction energy, in eV", "methods_and_checks": [{"for": ["HCl", "HF"], "about": "Plane-wave PAW DFT, with waves that fade out about a cutoff of 510 eV and end at 561, the one k-point (¼, ¼, ¼) and 0.01 eV of Gaussian smearing. A learned potential proposed each route, and r²SCAN and HSE06 each relaxed its ends and its elastic band, unless a member's note says otherwise. The other hybrids are single points on HSE06's path, and the other functionals on r²SCAN's. Each member has its own lowest route, so the partner atoms can differ, as well as what the series changes. A route has a start and an end. Each is this route's own local minimum, with the reactants or the products side by side, and their lowest form can lie well under it. A site alone was relaxed once from the clean stack's structure, with no search for lower forms. Against 10 measured activation energies of H₂'s reaction with dangling bonds and of the H's loss, with zero-point terms, HSE06 was 0.35 eV off on average (16% of their size). That missed our marks, but beat predicting no change between like cases. The others' mean misses were: HISS 0.36 eV (17%), r²SCAN 0.39 eV (18%). At the Si and Ge of a channel, its barriers counted from H₂ in the gas were on average 0.33 eV too low (21%), and its energies to free an H atom 0.48 eV too high (18%). Some of the measured barriers count from H₂ dissolved in the oxide, which could move that first error by 0.1 eV (6%) either way. Those are all in Si, SiGe, SiC or SiO₂, and no other material's, passivant's or step's energy was checked."}, {"for": ["H₂", "H₂O", "NH₃"], "about": "Plane-wave PAW DFT, with waves that fade out about a cutoff of 510 eV and end at 561, the one k-point (¼, ¼, ¼) and 0.01 eV of Gaussian smearing. A learned potential proposed each route, and r²SCAN and HSE06 each relaxed its ends and its elastic band, unless a member's note says otherwise. The other hybrids are single points on HSE06's path, and the other functionals on r²SCAN's. Each member has its own lowest route, so the partner atoms can differ, as well as what the series changes. A route has a start and an end. Each is this route's own local minimum, with the reactants or the products side by side, and their lowest form can lie well under it. Against 10 measured activation energies of H₂'s reaction with dangling bonds and of the H's loss, with zero-point terms, HSE06 was 0.35 eV off on average (16% of their size). That missed our marks, but beat predicting no change between like cases. The others' mean misses were: HISS 0.36 eV (17%), r²SCAN 0.39 eV (18%). At the Si and Ge of a channel, its barriers counted from H₂ in the gas were on average 0.33 eV too low (21%), and its energies to free an H atom 0.48 eV too high (18%). Some of the measured barriers count from H₂ dissolved in the oxide, which could move that first error by 0.1 eV (6%) either way. Those are all in Si, SiGe, SiC or SiO₂, and no other material's, passivant's or step's energy was checked."}], "members": [{"member": "HCl", "note": "In r²SCAN another route's end, with the products placed otherwise, lies 1.14 eV under this one's, so the barrier from there is that much higher.", "HSE06": -0.1, "HISS": -0.04, "r²SCAN": -0.09, "r²SCAN+rVV10": -0.1, "RPBE": -0.12}, {"member": "HF", "note": "In r²SCAN another route's end, with the products placed otherwise, lies 0.34 eV under this one's, so the barrier from there is that much higher.", "HSE06": -0.85, "HISS": -0.88, "r²SCAN": -0.95, "r²SCAN+rVV10": -0.95, "RPBE": -0.9}, {"member": "H₂", "HSE06": 0.0, "HISS": 0.0, "r²SCAN": 0.0, "r²SCAN+rVV10": 0.0, "RPBE": 0.0}, {"member": "H₂O", "HSE06": -1.22, "HISS": -1.22, "r²SCAN": -1.26, "r²SCAN+rVV10": -1.25, "RPBE": -1.39}, {"member": "NH₃", "note": "In HSE06 and r²SCAN the program warned that an end may lie above its minimum, which would make the barrier from it too low. In HSE06 the path dips at least 0.07 eV under its start on that side of the top, so the barrier from that dip is higher.", "HSE06": 0.34, "HISS": 0.39, "r²SCAN": 0.35, "r²SCAN+rVV10": 0.35, "RPBE": 0.34}], "agreement": {"margin": 0.05, "all methods": {"on_each_member's_sign": {"agree": 3, "disagree": 0, "too_close_to_tell": 2}, "on_each_pair's_order": {"agree": 9, "disagree": 0, "too_close_to_tell": 1}}, "HISS against HSE06": {"on_each_member's_sign": {"agree": 3, "disagree": 0, "too_close_to_tell": 2}, "on_each_pair's_order": {"agree": 9, "disagree": 0, "too_close_to_tell": 1}, "mean_difference": 0.016, "mean_absolute_difference_as_percent_of_the_mean_size": 5.6, "mean_absolute_difference_in_changes_between_members_as_percent_of_their_mean_size": 5.8}, "r²SCAN against HSE06": {"on_each_member's_sign": {"agree": 4, "disagree": 0, "too_close_to_tell": 1}, "on_each_pair's_order": {"agree": 10, "disagree": 0}, "mean_difference": -0.024, "mean_absolute_difference_as_percent_of_the_mean_size": 6.4, "mean_absolute_difference_in_changes_between_members_as_percent_of_their_mean_size": 6.8}, "r²SCAN+rVV10 against HSE06": {"on_each_member's_sign": {"agree": 4, "disagree": 0, "too_close_to_tell": 1}, "on_each_pair's_order": {"agree": 10, "disagree": 0}, "mean_difference": -0.024, "mean_absolute_difference_as_percent_of_the_mean_size": 5.6, "mean_absolute_difference_in_changes_between_members_as_percent_of_their_mean_size": 6.3}, "RPBE against HSE06": {"on_each_member's_sign": {"agree": 4, "disagree": 0, "too_close_to_tell": 1}, "on_each_pair's_order": {"agree": 10, "disagree": 0}, "mean_difference": -0.048, "mean_absolute_difference_as_percent_of_the_mean_size": 9.6, "mean_absolute_difference_in_changes_between_members_as_percent_of_their_mean_size": 9.8}}}, {"quantity": "the top's height over the separated reactants, with the site neutral, any molecule in the gas and any carrier at the band edge of 4H-SiC, in eV", "methods_and_checks": [{"for": ["HCl", "HF"], "about": "Plane-wave PAW DFT, with waves that fade out about a cutoff of 510 eV and end at 561, the one k-point (¼, ¼, ¼) and 0.01 eV of Gaussian smearing. A learned potential proposed each route, and r²SCAN and HSE06 each relaxed its ends and its elastic band, unless a member's note says otherwise. The other hybrids are single points on HSE06's path, and the other functionals on r²SCAN's. Each member has its own lowest route, so the partner atoms can differ, as well as what the series changes. A route has a start and an end. Each is this route's own local minimum, with the reactants or the products side by side, and their lowest form can lie well under it. A site alone was relaxed once from the clean stack's structure, with no search for lower forms. Against 10 measured activation energies of H₂'s reaction with dangling bonds and of the H's loss, with zero-point terms, HSE06 was 0.35 eV off on average (16% of their size). That missed our marks, but beat predicting no change between like cases. The others' mean misses were: HISS 0.36 eV (17%), r²SCAN 0.39 eV (18%). At the Si and Ge of a channel, its barriers counted from H₂ in the gas were on average 0.33 eV too low (21%), and its energies to free an H atom 0.48 eV too high (18%). Some of the measured barriers count from H₂ dissolved in the oxide, which could move that first error by 0.1 eV (6%) either way. Those are all in Si, SiGe, SiC or SiO₂, and no other material's, passivant's or step's energy was checked."}, {"for": ["H₂", "H₂O", "NH₃"], "about": "Plane-wave PAW DFT, with waves that fade out about a cutoff of 510 eV and end at 561, the one k-point (¼, ¼, ¼) and 0.01 eV of Gaussian smearing. A learned potential proposed each route, and r²SCAN and HSE06 each relaxed its ends and its elastic band, unless a member's note says otherwise. The other hybrids are single points on HSE06's path, and the other functionals on r²SCAN's. Each member has its own lowest route, so the partner atoms can differ, as well as what the series changes. A route has a start and an end. Each is this route's own local minimum, with the reactants or the products side by side, and their lowest form can lie well under it. Against 10 measured activation energies of H₂'s reaction with dangling bonds and of the H's loss, with zero-point terms, HSE06 was 0.35 eV off on average (16% of their size). That missed our marks, but beat predicting no change between like cases. The others' mean misses were: HISS 0.36 eV (17%), r²SCAN 0.39 eV (18%). At the Si and Ge of a channel, its barriers counted from H₂ in the gas were on average 0.33 eV too low (21%), and its energies to free an H atom 0.48 eV too high (18%). Some of the measured barriers count from H₂ dissolved in the oxide, which could move that first error by 0.1 eV (6%) either way. Those are all in Si, SiGe, SiC or SiO₂, and no other material's, passivant's or step's energy was checked."}], "members": [{"member": "HCl", "note": "In r²SCAN another route's end, with the products placed otherwise, lies 1.14 eV under this one's, so the barrier from there is that much higher.", "HSE06": 2.79, "HISS": 2.87, "r²SCAN": 2.47, "r²SCAN+rVV10": 2.13, "RPBE": 3.28}, {"member": "HF", "note": "In r²SCAN another route's end, with the products placed otherwise, lies 0.34 eV under this one's, so the barrier from there is that much higher.", "HSE06": 1.85, "HISS": 1.9, "r²SCAN": 1.55, "r²SCAN+rVV10": 1.36, "RPBE": 2.14}, {"member": "H₂", "HSE06": 2.79, "HISS": 2.93, "r²SCAN": 2.72, "r²SCAN+rVV10": 2.61, "RPBE": 2.97}, {"member": "H₂O", "HSE06": 1.81, "HISS": 1.88, "r²SCAN": 1.62, "r²SCAN+rVV10": 1.38, "RPBE": 2.29}, {"member": "NH₃", "note": "In HSE06 and r²SCAN the program warned that an end may lie above its minimum, which would make the barrier from it too low. In HSE06 the path dips at least 0.07 eV under its start on that side of the top, so the barrier from that dip is higher.", "HSE06": 1.7, "HISS": 1.75, "r²SCAN": 1.45, "r²SCAN+rVV10": 1.15, "RPBE": 2.27}], "agreement": {"margin": 0.05, "all methods": {"on_each_member's_sign": {"agree": 5, "disagree": 0}, "on_each_pair's_order": {"agree": 6, "disagree": 2, "too_close_to_tell": 2}}, "HISS against HSE06": {"on_each_member's_sign": {"agree": 5, "disagree": 0}, "on_each_pair's_order": {"agree": 8, "disagree": 0, "too_close_to_tell": 2}, "mean_difference": 0.078, "mean_absolute_difference_as_percent_of_the_mean_size": 3.6, "mean_absolute_difference_in_changes_between_members_as_percent_of_their_mean_size": 6.6}, "r²SCAN against HSE06": {"on_each_member's_sign": {"agree": 5, "disagree": 0}, "on_each_pair's_order": {"agree": 8, "disagree": 0, "too_close_to_tell": 2}, "mean_difference": -0.226, "mean_absolute_difference_as_percent_of_the_mean_size": 10.3, "mean_absolute_difference_in_changes_between_members_as_percent_of_their_mean_size": 19.3}, "r²SCAN+rVV10 against HSE06": {"on_each_member's_sign": {"agree": 5, "disagree": 0}, "on_each_pair's_order": {"agree": 8, "disagree": 0, "too_close_to_tell": 2}, "mean_difference": -0.462, "mean_absolute_difference_as_percent_of_the_mean_size": 21.1, "mean_absolute_difference_in_changes_between_members_as_percent_of_their_mean_size": 34.2}, "RPBE against HSE06": {"on_each_member's_sign": {"agree": 5, "disagree": 0}, "on_each_pair's_order": {"agree": 6, "disagree": 1, "too_close_to_tell": 3}, "mean_difference": 0.402, "mean_absolute_difference_as_percent_of_the_mean_size": 18.4, "mean_absolute_difference_in_changes_between_members_as_percent_of_their_mean_size": 31.0}}}, {"quantity": "the reaction energy between the separated reactants and products, in eV", "methods_and_checks": ["Plane-wave PAW DFT, with waves that fade out about a cutoff of 510 eV and end at 561, the one k-point (¼, ¼, ¼) and 0.01 eV of Gaussian smearing. A learned potential proposed each route, and r²SCAN and HSE06 each relaxed its ends and its elastic band, unless a member's note says otherwise. The other hybrids are single points on HSE06's path, and the other functionals on r²SCAN's. Each member has its own lowest route, so the partner atoms can differ, as well as what the series changes. A route has a start and an end. Each is this route's own local minimum, with the reactants or the products side by side, and their lowest form can lie well under it. A site alone was relaxed once from the clean stack's structure, with no search for lower forms. Against 10 measured activation energies of H₂'s reaction with dangling bonds and of the H's loss, with zero-point terms, HSE06 was 0.35 eV off on average (16% of their size). That missed our marks, but beat predicting no change between like cases. The others' mean misses were: HISS 0.36 eV (17%), r²SCAN 0.39 eV (18%). At the Si and Ge of a channel, its barriers counted from H₂ in the gas were on average 0.33 eV too low (21%), and its energies to free an H atom 0.48 eV too high (18%). Some of the measured barriers count from H₂ dissolved in the oxide, which could move that first error by 0.1 eV (6%) either way. Those are all in Si, SiGe, SiC or SiO₂, and no other material's, passivant's or step's energy was checked."], "members": [{"member": "HCl", "note": "In r²SCAN another route's end, with the products placed otherwise, lies 1.14 eV under this one's, so the barrier from there is that much higher.", "HSE06": -0.27, "HISS": -0.34, "r²SCAN": -0.51, "r²SCAN+rVV10": -0.74, "RPBE": 0.06}, {"member": "HF", "note": "In r²SCAN another route's end, with the products placed otherwise, lies 0.34 eV under this one's, so the barrier from there is that much higher.", "HSE06": -1.13, "HISS": -1.18, "r²SCAN": -1.36, "r²SCAN+rVV10": -1.42, "RPBE": -1.05}], "agreement": {"margin": 0.05, "all methods": {"on_each_member's_sign": {"agree": 1, "disagree": 1}, "on_each_pair's_order": {"agree": 1, "disagree": 0}}, "HISS against HSE06": {"on_each_member's_sign": {"agree": 2, "disagree": 0}, "on_each_pair's_order": {"agree": 1, "disagree": 0}, "mean_difference": -0.06, "mean_absolute_difference_as_percent_of_the_mean_size": 8.6, "mean_absolute_difference_in_changes_between_members_as_percent_of_their_mean_size": 2.3}, "r²SCAN against HSE06": {"on_each_member's_sign": {"agree": 2, "disagree": 0}, "on_each_pair's_order": {"agree": 1, "disagree": 0}, "mean_difference": -0.235, "mean_absolute_difference_as_percent_of_the_mean_size": 33.6, "mean_absolute_difference_in_changes_between_members_as_percent_of_their_mean_size": 1.2}, "r²SCAN+rVV10 against HSE06": {"on_each_member's_sign": {"agree": 2, "disagree": 0}, "on_each_pair's_order": {"agree": 1, "disagree": 0}, "mean_difference": -0.38, "mean_absolute_difference_as_percent_of_the_mean_size": 54.3, "mean_absolute_difference_in_changes_between_members_as_percent_of_their_mean_size": 20.9}, "RPBE against HSE06": {"on_each_member's_sign": {"agree": 1, "disagree": 1}, "on_each_pair's_order": {"agree": 1, "disagree": 0}, "mean_difference": 0.205, "mean_absolute_difference_as_percent_of_the_mean_size": 29.3, "mean_absolute_difference_in_changes_between_members_as_percent_of_their_mean_size": 29.1}}}]}